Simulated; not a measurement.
{"formula": "BaSr2GaO4F", "space_group": "I4/mcm", "property": "spin–orbit splittings at the band edges", "method": {"name": "r²SCAN with spin–orbit coupling", "program": "dft", "known_error": "In our tests on 11 semiconductors with no atom heavier than tellurium, r²SCAN's split-off energies were typically 5% under the measured ones (in Carrier and Wei, arXiv:cond-mat/0403409), while its gaps are usually too narrow, and its spin splittings have had only one test against measurement (Sakano et al., arXiv:1205.3005)."}, "notes": ["The bands, and so the gap, were made self-consistent with spin–orbit coupling, with no atom moved.", "The crystal has an inversion, which with time reversal keeps every level twofold, so no band's spins are split.", "Coordinates of k are in the reciprocal axes of the conventional cell.", "The remaining notes are on the crystal's structure and ground state.", "The gap in r²SCAN is typically 20 to 30% too narrow, by our tests."], "structure": {"cell": {"a": 6.904, "c": 11.424}, "sites": [["Ba", "4a", 0, 0, 0.25], ["Sr", "8h", 0.1676, 0.6676, 0], ["Ga", "4b", 0, 0.5, 0.25], ["O", "16l", 0.1432, 0.6432, 0.3576], ["F", "4c", 0, 0, 0]], "relaxed_in": "r²SCAN", "starting_structure": "a calculated one from the Materials Cloud three-dimensional crystals database, as copied in the data set Massive Atomic Diversity"}, "values": {"r²SCAN_gap_without_the_coupling_eV": 4.78, "r²SCAN_gap_with_the_coupling_eV": 4.79, "valence_top_at": "zone-boundary point k = (0.5, 0.5, 0)", "conduction_bottom_at": "Γ", "valence_spin_splitting_meV": 0, "valence_spin_splitting_coefficient_α_eV_Å": 0, "conduction_spin_splitting_meV": 0, "conduction_spin_splitting_coefficient_α_eV_Å": 0}, "ground_state": {"method": "r²SCAN", "program": "dft", "energy_above_hull_meV_per_atom": 0, "magnetic_order": "none"}, "notes_on_the_results": {"notes": ["Without the coupling, neither edge is a threefold level that lies clear of the other bands, so no split-off energy is given."]}, "run_times": {"this_property": ["r²SCAN+SOC single point with band energies (18 atoms, 32 k-points, with a search for the band edges): 83 s on 16 vCPUs (AMD EPYC)."]}}